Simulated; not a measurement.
{"material": "amorphous SiO₂/largely crystalline HfO₂ with an oxide layer of 50% Ce and 50% Sn", "family": "dipole layers between amorphous silica and largely crystalline hafnia", "design": {"dopant": "Sn", "codopant": "Ce", "share": 50}, "added_cations_1e14_per_cm2": {"Ce": 3.63, "Sn": 3.63}, "method": "Learned potentials made this structure. NEP89 quenched the two films, and PET-MAD relaxed them, and then, with every mass set to 25 u, melted the middle of the stack at 5000 K, held it at 3200 K for 4.5 ps, cooled it to 1400 K in 9 ps and then to 100 K, and relaxed it. r²SCAN at 500 eV (PAW, Γ point, dipole correction) then relaxed it for up to 12 steps, towards 0.12 eV/Å. Atoms tagged 0 stayed where the potentials put them, and those tagged 2 moved as one body. The undoped stacks' and crystalline oxides' values were calculated beforehand in the DFT code, with the same PAW files. A threshold shift is the vacuum step of a blank, which is the same stack with a layer of HfO₂, less this stack's.", "check_against_measurements": "This method missed its check: for six elements, differences between mean shifts were 0.32 V off, where 0.25 was allowed and predicting no change gives 0.44. That supports a large change's direction, and not its size. The other quantities are unchecked. No measured shift was compared for Ce. No measured shift was compared for Sn.", "limits": "There is no silicon channel, gate metal or fixed charge, and the layer was put at the interface by hand. The potentials have no explicit long-range electrostatics. PET-MAD's energies favour large dipoles more than r²SCAN's do, so it probably exaggerates differences between layers. The slab's free faces can set its gap. The melt's height is fixed by an assumed volume for each oxide, which the added thickness mostly repeats.", "note": "This is one small glass. Its step scatters from glass to glass by 0.6 to 1.2 V, depending on the layer, so only the mean of many is a prediction. A state's shares are as the DFT code divides it among the atoms, and another division would give other shares.", "zero_of_the_shifts": "The blank only adds HfO₂ to HfO₂, which should shift nothing, yet its vacuum step lies 0.26 ± 0.05 V from that of the stack with no layer, for an unknown cause. So the zero of these shifts is unsure by about that much, and those from the blank were mostly more negative than the measured ones.", "threshold_shift_of_all_cells_V": {"mean": -0.331, "standard_error": 0.055, "cells": 119, "mean_from_the_stack_with_no_layer": -0.073}, "r2SCAN": {"vacuum_step_hafnia_less_silica_eV": -0.935, "slab_gap_eV": 0.754, "highest_filled_state_shares": {"Si": 0.0, "O": 0.95, "Hf": 0.01, "Sn": 0.02, "Ce": 0.01}, "lowest_empty_state_shares": {"Si": 0.0, "O": 0.03, "Hf": 0.0, "Sn": 0.0, "Ce": 0.97}, "threshold_shift_V": -0.86, "largest_force_left_eV_per_angstrom": 0.389, "dopants": {"Ce": {"effective_coordination_number": 4.15, "oxygen_bond_angstrom": 2.192, "share_of_its_oxygens_on_Si": 0.26, "share_of_its_oxygens_on_Hf": 0.58}, "Sn": {"effective_coordination_number": 4.89, "oxygen_bond_angstrom": 2.016, "share_of_its_oxygens_on_Si": 0.19, "share_of_its_oxygens_on_Hf": 0.67}}, "Si_O_Si_bridges": 44, "oxygens_on_one_Si": 8, "O_O_bonds": 0}, "structure_from_the_learned_potentials": {"cell_angstrom": [10.5, 10.5, 29.0], "elements": "Si O O Si O O Si O O O O O O O O O O O Si Si O Si O O O O Si Si O O Si O O Si Si O Si O Si Si O O O O Si Si O O O O O O O Si Si O O O Si Si Si O O Si O O O Si O O O Si O O O O Hf O O O O Hf O O O O Hf O O O O O O Hf O Hf O O Hf O O O O Hf Hf Hf Hf Hf O Hf Hf Hf Hf O Hf Hf Hf O Hf O O O O Hf O Hf O O O O O O O O O O Hf O O Hf O Hf O O O Sn O O O Sn O O O Ce O O Ce O O Sn Sn O O Ce O O Ce O", "tags": "001001101000110110010000100110111011001001111000011011011100100101110101111211211112112222121222212212221121211121221122111221112212122211222112111111111111111111111111", "positions_angstrom": [[9.808, 4.388, 5.865], [6.827, 3.411, 7.659], [9.34, 6.343, 11.774], [0.954, 9.727, 6.312], [6.502, 7.398, 5.316], [5.078, 6.961, 9.641], [2.957, 4.469, 8.958], [2.878, 5.903, 8.221], [8.559, 7.593, 9.677], [0.759, 0.532, 5.327], [5.803, 4.938, 5.868], [9.678, 7.114, 7.32], [6.338, 5.941, 12.052], [3.313, 2.126, 11.413], [9.866, 4.404, 7.48], [2.92, 8.266, 9.132], [7.015, 0.828, 11.648], [4.779, 7.23, 7.154], [6.358, 0.833, 6.3], [7.087, 0.558, 10.074], [8.28, 4.0, 5.471], [10.03, 7.358, 5.757], [0.396, 3.266, 5.372], [7.738, 0.859, 7.199], [6.382, 4.213, 10.099], [0.888, 8.255, 5.631], [6.811, 3.658, 6.062], [9.612, 7.786, 11.001], [2.64, 9.919, 11.166], [4.859, 0.7, 7.017], [0.016, 4.005, 8.884], [3.182, 7.331, 11.607], [5.34, 3.394, 12.32], [3.263, 0.778, 7.451], [5.85, 3.233, 8.933], [3.079, 4.868, 10.52], [3.914, 7.117, 8.497], [10.159, 9.804, 7.334], [3.812, 3.103, 12.631], [6.037, 6.415, 6.512], [4.265, 3.652, 8.478], [0.364, 3.795, 15.384], [6.104, 1.687, 9.379], [1.599, 3.619, 8.719], [2.768, 5.735, 11.844], [0.844, 1.93, 6.177], [7.196, 6.24, 7.67], [6.655, 10.052, 5.319], [10.175, 5.834, 5.19], [0.982, 1.339, 10.75], [0.056, 5.306, 9.861], [2.39, 1.992, 6.74], [0.683, 8.135, 10.63], [2.547, 0.964, 10.583], [7.415, 8.677, 5.714], [8.915, 8.881, 11.909], [9.689, 2.899, 9.764], [3.102, 0.927, 9.062], [9.21, 0.554, 7.846], [8.287, 7.394, 8.089], [10.258, 2.315, 11.192], [6.299, 2.237, 5.456], [8.869, 8.301, 5.069], [2.312, 8.404, 10.641], [10.222, 1.77, 7.377], [7.805, 3.695, 12.415], [6.388, 9.573, 9.921], [6.505, 4.349, 11.724], [7.6, 8.695, 7.356], [8.647, 0.442, 9.404], [2.43, 9.941, 6.98], [10.492, 5.237, 11.495], [5.214, 2.74, 18.52], [8.362, 2.47, 15.007], [9.76, 9.387, 16.224], [6.223, 9.088, 23.919], [6.247, 4.501, 18.393], [9.644, 8.073, 19.962], [2.725, 9.091, 23.921], [7.72, 3.408, 19.27], [9.712, 5.593, 20.258], [9.763, 9.534, 18.486], [0.705, 8.086, 18.065], [4.47, 6.685, 21.917], [9.036, 3.988, 17.097], [7.228, 7.445, 15.429], [4.468, 2.688, 23.493], [9.721, 6.649, 23.878], [0.971, 9.41, 22.108], [2.721, 3.836, 23.931], [6.303, 0.621, 20.193], [6.219, 1.395, 23.864], [6.364, 4.19, 16.405], [2.722, 0.025, 22.388], [0.964, 1.44, 21.908], [6.223, 0.026, 22.391], [4.467, 1.435, 21.908], [7.96, 8.743, 18.089], [9.723, 0.029, 22.394], [9.723, 9.093, 23.926], [0.697, 1.16, 15.187], [4.472, 9.408, 22.102], [7.972, 1.439, 21.912], [4.473, 7.942, 23.498], [1.046, 1.55, 19.752], [8.118, 1.548, 19.782], [0.969, 2.687, 23.498], [2.637, 4.17, 18.416], [6.216, 3.836, 23.921], [0.926, 6.869, 19.761], [7.737, 7.234, 19.683], [7.686, 9.238, 16.082], [7.974, 7.942, 23.498], [6.189, 5.537, 20.265], [6.22, 5.276, 22.397], [2.72, 5.277, 22.404], [4.437, 6.77, 19.864], [0.79, 2.851, 18.098], [0.972, 7.944, 23.503], [9.72, 1.397, 23.869], [2.647, 5.513, 20.3], [2.791, 2.716, 19.77], [2.706, 0.191, 20.26], [9.722, 5.279, 22.404], [7.975, 6.688, 21.916], [2.636, 9.477, 18.137], [9.732, 0.201, 20.237], [8.885, 1.042, 17.91], [7.972, 4.162, 22.111], [7.976, 9.41, 22.106], [4.058, 0.348, 17.968], [2.722, 6.648, 23.874], [9.488, 1.457, 12.318], [2.717, 1.394, 23.859], [0.971, 4.163, 22.116], [6.225, 6.646, 23.869], [9.753, 2.237, 16.312], [0.985, 5.385, 18.361], [4.467, 4.159, 22.106], [7.97, 2.69, 23.498], [9.719, 3.838, 23.93], [4.434, 1.308, 19.696], [9.898, 2.696, 20.239], [0.968, 6.69, 21.92], [8.162, 10.325, 14.278], [1.943, 2.768, 15.182], [6.359, 0.137, 16.494], [5.926, 8.053, 19.731], [1.232, 5.947, 12.207], [0.739, 7.94, 15.965], [3.262, 4.648, 12.955], [0.157, 3.701, 11.968], [3.396, 2.293, 13.974], [8.117, 5.52, 15.753], [5.894, 1.696, 14.272], [7.684, 6.005, 18.104], [6.321, 7.845, 11.088], [0.778, 8.473, 14.013], [4.333, 5.425, 18.31], [7.61, 1.815, 13.266], [9.771, 4.174, 18.89], [1.036, 0.172, 18.231], [2.546, 8.654, 16.349], [10.124, 10.064, 13.621], [3.186, 3.221, 16.656], [2.825, 7.978, 19.497], [5.399, 1.917, 16.196], [9.925, 6.482, 15.826]]}, "structure_after_r2SCAN": {"cell_angstrom": [10.5, 10.5, 29.0], "elements": "Si O O Si O O Si O O O O O O O O O O O Si Si O Si O O O O Si Si O O Si O O Si Si O Si O Si Si O O O O Si Si O O O O O O O Si Si O O O Si Si Si O O Si O O O Si O O O Si O O O O Hf O O O O Hf O O O O Hf O O O O O O Hf O Hf O O Hf O O O O Hf Hf Hf Hf Hf O Hf Hf Hf Hf O Hf Hf Hf O Hf O O O O Hf O Hf O O O O O O O O O O Hf O O Hf O Hf O O O Sn O O O Sn O O O Ce O O Ce O O Sn Sn O O Ce O O Ce O", "tags": "001001101000110110010000100110111011001001111000011011011100100101110101111211211112112222121222212212221121211121221122111221112212122211222112111111111111111111111111", "positions_angstrom": [[9.808, 4.388, 5.865], [6.827, 3.411, 7.659], [9.324, 6.293, 11.801], [0.954, 9.727, 6.312], [6.502, 7.398, 5.316], [5.073, 7.002, 9.66], [2.95, 4.467, 8.954], [2.878, 5.903, 8.221], [8.542, 7.512, 9.673], [0.759, 0.532, 5.327], [5.803, 4.938, 5.868], [9.678, 7.114, 7.32], [6.342, 5.999, 12.026], [3.26, 2.05, 11.453], [9.866, 4.404, 7.48], [2.886, 8.239, 9.135], [6.836, 0.716, 11.574], [4.779, 7.23, 7.154], [6.358, 0.833, 6.3], [7.039, 0.539, 9.994], [8.28, 4.0, 5.471], [10.03, 7.358, 5.757], [0.396, 3.266, 5.372], [7.738, 0.859, 7.199], [6.457, 4.283, 10.025], [0.888, 8.255, 5.631], [6.811, 3.658, 6.062], [9.568, 7.733, 11.018], [2.597, 9.888, 11.143], [4.859, 0.7, 7.017], [0.023, 4.019, 8.874], [3.108, 7.297, 11.608], [5.264, 3.452, 12.064], [3.263, 0.778, 7.451], [5.851, 3.262, 8.924], [3.05, 4.84, 10.526], [3.914, 7.117, 8.497], [10.159, 9.804, 7.334], [3.822, 3.075, 12.598], [6.037, 6.415, 6.512], [4.265, 3.652, 8.478], [0.174, 3.863, 15.132], [6.086, 1.716, 9.359], [1.596, 3.623, 8.694], [2.739, 5.7, 11.859], [0.844, 1.93, 6.177], [7.196, 6.24, 7.67], [6.655, 10.052, 5.319], [10.175, 5.834, 5.19], [0.957, 1.326, 10.644], [0.07, 5.294, 9.88], [2.39, 1.992, 6.74], [0.626, 8.11, 10.642], [2.519, 0.925, 10.561], [7.415, 8.677, 5.714], [8.716, 8.81, 11.809], [9.65, 2.911, 9.693], [3.13, 0.918, 9.062], [9.21, 0.554, 7.846], [8.287, 7.394, 8.089], [10.219, 2.276, 11.086], [6.299, 2.237, 5.456], [8.869, 8.301, 5.069], [2.259, 8.371, 10.64], [10.222, 1.77, 7.377], [7.73, 3.725, 12.422], [6.359, 9.558, 9.745], [6.495, 4.419, 11.647], [7.6, 8.695, 7.356], [8.624, 0.436, 9.394], [2.43, 9.941, 6.98], [10.471, 5.184, 11.512], [4.967, 2.846, 18.285], [8.629, 1.935, 14.703], [9.466, 9.525, 15.97], [5.923, 9.25, 23.659], [5.927, 4.627, 18.117], [9.356, 8.222, 19.749], [2.424, 9.253, 23.661], [7.422, 3.541, 18.974], [9.393, 5.741, 19.992], [9.436, 9.674, 18.265], [0.407, 8.264, 17.838], [4.169, 6.847, 21.657], [8.784, 3.955, 16.738], [6.885, 7.468, 15.246], [4.167, 2.85, 23.233], [9.421, 6.811, 23.618], [0.671, 9.572, 21.848], [2.421, 3.998, 23.67], [5.998, 0.762, 19.944], [5.918, 1.557, 23.604], [6.116, 4.272, 16.149], [2.421, 0.187, 22.127], [0.663, 1.602, 21.648], [5.923, 0.188, 22.131], [4.167, 1.597, 21.647], [7.691, 8.795, 17.838], [9.422, 0.191, 22.134], [9.423, 9.255, 23.666], [0.746, 1.231, 15.102], [4.172, 9.57, 21.842], [7.671, 1.601, 21.652], [4.173, 8.104, 23.237], [0.747, 1.719, 19.518], [7.814, 1.698, 19.536], [0.668, 2.849, 23.238], [2.311, 4.352, 18.2], [5.916, 3.998, 23.66], [0.624, 7.023, 19.519], [7.481, 7.317, 19.438], [7.338, 9.28, 15.834], [7.674, 8.104, 23.238], [5.906, 5.668, 19.989], [5.919, 5.438, 22.137], [2.42, 5.439, 22.143], [4.153, 6.927, 19.606], [0.527, 3.019, 17.87], [0.672, 8.106, 23.243], [9.419, 1.559, 23.608], [2.338, 5.66, 20.023], [2.513, 2.868, 19.519], [2.395, 0.334, 19.989], [9.421, 5.441, 22.144], [7.674, 6.85, 21.656], [2.31, 9.648, 17.908], [9.435, 0.364, 19.994], [8.566, 1.126, 17.687], [7.672, 4.324, 21.851], [7.675, 9.572, 21.845], [3.741, 0.51, 17.714], [2.421, 6.81, 23.614], [9.345, 1.386, 12.078], [2.417, 1.556, 23.599], [0.67, 4.325, 21.856], [5.924, 6.808, 23.608], [9.754, 2.198, 16.235], [0.646, 5.554, 18.095], [4.166, 4.321, 21.846], [7.669, 2.852, 23.238], [9.418, 4.0, 23.67], [4.134, 1.451, 19.459], [9.59, 2.874, 19.938], [0.667, 6.852, 21.66], [7.73, 10.086, 13.964], [1.805, 2.949, 14.906], [5.975, 0.145, 16.198], [5.665, 8.156, 19.433], [1.206, 5.866, 12.256], [0.487, 8.042, 15.757], [3.247, 4.611, 12.972], [0.118, 3.626, 11.928], [3.426, 2.301, 13.98], [7.864, 5.591, 15.488], [5.888, 2.043, 14.185], [7.532, 6.016, 17.86], [6.375, 7.934, 11.058], [0.542, 8.584, 13.825], [4.044, 5.569, 18.057], [7.497, 1.783, 13.095], [9.383, 4.357, 18.575], [0.7, 0.358, 17.964], [2.303, 8.702, 16.164], [9.836, 10.208, 13.668], [2.942, 3.43, 16.463], [2.535, 8.135, 19.252], [5.043, 1.983, 16.036], [9.69, 6.594, 15.602]]}, "run_times": ["melt and quench of 2 cells with the learned potential PET-MAD, 64 runs (168 atoms): 2,200 to 5,643 s each on 4 vCPUs (AMD EPYC, Intel Xeon).", "r²SCAN relaxation, 127 runs (168 atoms): 482 to 7,716 s each on 16 vCPUs (AMD EPYC, Intel Xeon).", "HSE06 single point, 4 runs (168 atoms): 494 to 1,278 s each on 16 vCPUs (AMD EPYC, Intel Xeon)."]}